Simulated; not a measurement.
{"title": "On HfF₄(100), one Hf atom takes 2 dmae in exchange for the surface's halide", "sort": "ligand exchange", "process": "A model of a step in thermal atomic layer etching. Materials and reagents are varied systematically, so this pair needn't be a known or workable etch.", "surface": "HfF₄(100). The reacting atom is one of the top Hf atoms, chosen for its low coordination. It starts with 6 F as neighbours, of which 1 F is terminal.", "notation": "Each energy is that of its equation's right side less the left, so it's negative where energy is released. What isn't in square brackets is a gas. dmae is 2-dimethylaminoethoxide.", "series": [{"series": "On fluorides and fluorinated surfaces, a metal atom takes 2 dmae in exchange for the surface's halide", "what_changes": "the surface", "here": "HfF₄(100)"}, {"series": "On HfF₄(100), one Hf atom takes 2 of an anionic ligand in exchange for the surface's halide", "what_changes": "the ligand", "here": "dmae"}, {"series": "On HfF₄(100), one Hf atom takes one dmae after another", "what_changes": "their number", "here": 2}], "method": {"slab": "The slab was cut from the crystal, at r²SCAN+rVV10's lattice, as a stoichiometric and nonpolar one whose ending the learned potential PET-MAD chose. Both its sides were relaxed in r²SCAN+rVV10 before its lowest atoms were held. For this record DFT relaxed all but the 54 held atoms of the slab's 160 (Hf₃₂F₁₂₈), in a periodic cell of 12.51 by 12.51 Å at 104° (1.52 nm²) that is 32.5 Å high.", "dft": "Plane-wave PAW DFT in our DFT code, with a cutoff of 570 eV (around which the plane waves fade out), the Γ point alone, Gaussian smearing of 0.02 eV and a dipole correction. Each gas is one molecule in a box, at the same cutoff. Structures were converged on r²SCAN+rVV10's own forces, to 0.03 eV/Å unless a doubt says otherwise, by our optimiser, in which a learned potential only chooses the next point. Each energy is then a single point with a search for lower electronic states, magnetic ones included. The values in HSE06-D3(BJ), rev-vdW-DF2, RPBE and ωB97M-V are such single points on r²SCAN+rVV10's structures, and not those methods' own minima or saddles. RPBE has no dispersion term, so can put a state that dispersion binds, as it does a large adsorbed molecule, far too high.", "search": "Each changed surface was searched with the potential PET-MAD-S 1.6, learned from r²SCAN without spin, with D3(BJ) added, in 144 to 528 relaxations from random starts, short hot dynamics, ligands placed anew and hops of anions. Only forms in which every ligand is whole and bonded to the reacting atom, and no other metal atom has moved by over 1.6 Å, were counted. Those counts include a deeper search, from new starts and with more moves of anions, for the surface with 2 dmae on its Hf atom and 2 F fewer and the surface without its Hf atom and 4 F. The vacancy was also searched without the limit on moves, which gained 0.1 eV at most. More starts were then made from these states' forms and their relatives' (with other ligands, or more or fewer, on this slab or a like one), and most were first relaxed and ranked with a second learned potential. Such a start led DFT to the given form of [the surface with 2 dmae on its Hf atom and 2 F fewer]. This record's counts and times leave out that ranking, and the starts that weren't kept. Molecules' shapes and spins were searched with the learned potential OrbMol-v2. DFT relaxed the lowest one or few of each, and its own lowest is given. A lower form may exist.", "crystal": "The bulk crystal is HfF₄ in the space group C2/c, relaxed in r²SCAN+rVV10, with a 3×3×4 mesh of k-points."}, "known_errors": ["This sort missed our check against the temperatures at which chlorosilanes and TiCl₄ begin to etch fluoride powders, which tests only an order. Over 17 cases, the energy of an atom's whole removal from one flat face in r²SCAN+rVV10 put 28 of 38 like pairs (74%) in the measured order, where the mark was 75% and chance gives 50%. Those cases rest on seven slabs, and no other ligand or sort of surface was tested.", "A search with twice the effort and another seed led DFT to a form of one of the changed surfaces over 0.1 eV lower in 11 of 46 repeated cases (by up to 1.33 eV). Those repeats were made without any deeper search. On halides, slabs with 1.5 to 2.1 times the atoms changed 12 cases' energies by 0.076 eV on average (2.1% of their mean size), and by at most 0.22. VASP, on the same structures and where it found the same total moments, changed 26 cases' energies by 0.035 eV on average (1.3% of their mean size), and by at most 0.18. A finer k-mesh changed 24 cases' energies by 0.007 eV on average (0.2% of their mean size), and by at most 0.08.", "With two or more ligands on the atom, one search alone can miss a far lower form. ", "Molecules and crystals passed our check of the changes between like cases, against measured or tabulated enthalpies, which include the vibrations that these energies lack. r²SCAN+rVV10's mean errors, with their shares of the enthalpies' mean size, were 0.17 eV (5%) for 19 sublimations of halides, 0.10 eV (9%) for 13 gaseous dimers and adducts, 0.31 eV (33%) for 9 gas reactions that each exchange two to four F for Cl (half of it from InF₃ alone) and 0.33 eV (35%) for 4 reactions that form gaseous acetylacetonates. In the first two groups its values mostly lie above the enthalpies. On r²SCAN+rVV10's structures the four shares were 4, 8, 50 and 52% in HSE06-D3(BJ); 11, 10, 39 and 46% in rev-vdW-DF2; 43, 42, 41 and 53% in RPBE; 4, 5, 35 and 24% in ωB97M-V.", "Energies are electronic ones, extrapolated to no smearing, with no zero-point, thermal or entropy terms and no spin–orbit coupling. They hold for this slab and coverage, and the slab's size wasn't varied for this case.", "These are differences between minima. No barrier was calculated, nor any decomposition of the ligands, and each gas is the one written molecule, though some would condense or form larger ones."], "values": [{"quantity": "energy to take up the last ligand from its acid", "definition": "[the surface with 1 dmae on its Hf atom and 1 F fewer] + Hdmae → [the surface with 2 dmae on its Hf atom and 2 F fewer] + HF", "eV": {"r²SCAN+rVV10": -0.32, "HSE06-D3(BJ)": -0.2, "rev-vdW-DF2": -0.09, "ωB97M-V": -0.42}}, {"quantity": "energy for the atom to leave with its ligands", "definition": "[the surface with 2 dmae on its Hf atom and 2 F fewer] → [the surface without its Hf atom and 4 F] + HfF₂(dmae)₂", "eV": {"r²SCAN+rVV10": 4.77, "HSE06-D3(BJ)": 4.29, "rev-vdW-DF2": 3.58, "ωB97M-V": 4.9}}, {"quantity": "energy for the atom to leave as its plain halide", "definition": "[the starting surface] → [the surface without its Hf atom and 4 F] + HfF₄", "eV": {"r²SCAN+rVV10": 3.65, "HSE06-D3(BJ)": 3.23, "rev-vdW-DF2": 2.69, "RPBE": 0.81, "ωB97M-V": 3.69}, "agreement": "The 4 methods with dispersion agree on the sign, and span 1.00 eV, or 27% of r²SCAN+rVV10's value. RPBE, without dispersion, has the same sign as r²SCAN+rVV10."}, {"quantity": "energy of the whole removal from this site", "definition": "[the starting surface] + 2 Hdmae → [the surface without its Hf atom and 4 F] + HfF₂(dmae)₂ + 2 HF", "eV": {"r²SCAN+rVV10": 3.25, "HSE06-D3(BJ)": 2.95, "rev-vdW-DF2": 2.48, "RPBE": 1.49, "ωB97M-V": 3.21}, "agreement": "The 4 methods with dispersion agree on the sign, and span 0.77 eV, or 24% of r²SCAN+rVV10's value. RPBE, without dispersion, has the same sign as r²SCAN+rVV10."}, {"quantity": "energy of the whole removal from the bulk crystal", "definition": "[one Hf atom's share of the bulk crystal] + 2 Hdmae → HfF₂(dmae)₂ + 2 HF", "eV": {"r²SCAN+rVV10": 2.33, "HSE06-D3(BJ)": 2.1, "rev-vdW-DF2": 1.77, "RPBE": 1.17, "ωB97M-V": 2.29}, "agreement": "The 4 methods with dispersion agree on the sign, and span 0.56 eV, or 24% of r²SCAN+rVV10's value. RPBE, without dispersion, has the same sign as r²SCAN+rVV10."}], "states": {"about": "All of these are r²SCAN+rVV10's, unless a key names another method. An atom's number is its place in the cell, and a bonded neighbour is any atom within about 1.3 times the sum of the covalent radii. A slab's gap and edges are those of the whole thin slab at its k-points, surface states and underside included, so they aren't the material's own. Where a molecule has no bound empty level, its LUMO is a state of its box. The dipole is the whole cell's, and is positive where its positive end is on top. Numbers differ from state to state. Positions are those of the reacting atom, its ligands and their bonded neighbours, or of the atoms around a vacancy, with the vacuum along +z.", "each": [{"state": "the starting surface", "formula": "Hf₃₂F₁₂₈", "bonded_neighbours_Å": {"Hf30": "F148 1.87, F128 2.01, F134 2.02, F117 2.02, F139 2.04, F109 2.11"}, "bonds_that_tie_it_to_the_surface_Å": {"Hf30": [2.01, 2.02, 2.02, 2.04, 2.11]}, "bader_charges_e": {"Hf30": 2.91}, "gap_eV": {"r²SCAN+rVV10": 6.05, "HSE06-D3(BJ)": 7.61}, "band_edges_from_the_vacuum_eV": {"r²SCAN+rVV10": {"highest_filled": -10.83, "lowest_empty": -4.78}, "HSE06-D3(BJ)": {"highest_filled": -11.99, "lowest_empty": -4.38}}, "dipole_e_Å": 0.0, "positions_Å": "Hf30 4.20 6.51 17.83; F109 5.38 6.00 16.17; F117 4.10 4.52 18.15; F128 5.95 7.34 18.35; F134 3.69 8.34 17.14; F139 2.76 6.08 16.46; F148 3.32 6.80 19.46"}, {"state": "the surface with 1 dmae on its Hf atom and 1 F fewer", "formula": "Hf₃₂C₄H₁₀NOF₁₂₇", "other_starts_relaxed_by_dft_lie_higher_by_eV": [0.15, 0.16, 0.27], "bonded_neighbours_Å": {"Hf30": "O160 1.92, F133 2.06, F147 2.06, F127 2.08, F138 2.09, F109 2.20, N163 2.34"}, "bonds_that_tie_it_to_the_surface_Å": {"Hf30": [2.06, 2.06, 2.08, 2.09, 2.2]}, "ligands'_bonds_to_metal_atoms_Å": ["dmae: O160–Hf30 1.92, N163–Hf30 2.34"], "rise_from_its_starting_place_Å": 0.07, "bader_charges_e": {"Hf30": 2.82, "O160": -1.17, "N163": -1.1, "sum over the ligands": -0.42}, "gap_eV": {"r²SCAN+rVV10": 3.97, "HSE06-D3(BJ)": 5.19}, "dipole_e_Å": 1.09}, {"state": "the surface with 2 dmae on its Hf atom and 2 F fewer", "formula": "Hf₃₂C₈H₂₀N₂O₂F₁₂₆", "other_starts_relaxed_by_dft_lie_higher_by_eV": [0.46, 0.49, 0.49, 0.51], "bonded_neighbours_Å": {"Hf30": "O175 1.91, O159 2.29, F128 1.94, F109 2.10, F134 2.11, F117 2.16, F139 2.17"}, "bonds_that_tie_it_to_the_surface_Å": {"Hf30": [2.1, 2.11, 2.16, 2.17]}, "ligands'_bonds_to_metal_atoms_Å": ["dmae: O159–Hf21 2.08, O159–Hf30 2.29, N162–Hf21 2.41", "dmae: O175–Hf30 1.91, N178–Hf24 2.39"], "rise_from_its_starting_place_Å": 0.08, "bader_charges_e": {"Hf30": 2.85, "O159": -1.22, "N162": -1.1, "O175": -1.22, "N178": -1.07, "sum over the ligands": -0.97}, "gap_eV": {"r²SCAN+rVV10": 4.39, "HSE06-D3(BJ)": 5.63}, "band_edges_from_the_vacuum_eV": {"r²SCAN+rVV10": {"highest_filled": -6.99, "lowest_empty": -2.6}, "HSE06-D3(BJ)": {"highest_filled": -7.78, "lowest_empty": -2.15}}, "dipole_e_Å": 1.8, "positions_Å": "Hf21 7.66 8.62 17.87; Hf24 2.98 2.63 17.87; Hf30 4.28 6.56 17.91; F109 5.52 6.02 16.30; F117 3.81 4.46 17.98; F128 5.57 5.76 19.11; F134 3.61 8.34 17.00; F139 2.89 6.06 16.31; O159 5.70 8.25 18.50; C160 5.41 8.50 19.90; C161 6.63 8.15 20.72; N162 7.77 8.97 20.26; C163 7.62 10.36 20.75; C164 9.04 8.45 20.81; H165 5.11 9.54 20.00; H166 4.57 7.89 20.22; H167 6.45 8.33 21.79; H168 6.87 7.10 20.56; H169 6.78 10.86 20.28; H170 8.52 10.92 20.52; H171 7.46 10.34 21.83; H172 9.87 9.02 20.41; H173 9.16 7.40 20.53; H174 9.03 8.55 21.90; O175 2.85 6.65 19.17; C176 1.79 6.19 19.94; C177 1.29 4.80 19.55; N178 2.15 3.59 19.88; C179 3.31 3.91 20.75; C180 1.31 2.62 20.63; H181 2.06 6.21 21.00; H182 0.93 6.86 19.81; H183 0.32 4.67 20.02; H184 1.10 4.80 18.47; H185 3.97 4.64 20.29; H186 3.87 2.98 20.90; H187 2.97 4.27 21.72; H188 1.83 1.68 20.71; H189 0.36 2.47 20.13; H190 1.11 3.02 21.63"}, {"state": "Hdmae", "formula": "C₄H₁₁NO", "bonded_neighbours_Å": {"H1": "O2 0.97"}, "bader_charges_e": {"H1": 0.57, "O2": -1.14, "N5": -1.05}}, {"state": "HF", "formula": "HF", "bonded_neighbours_Å": {"H1": "F2 0.92"}, "bader_charges_e": {"H1": 0.72, "F2": -0.72}}, {"state": "the surface without its Hf atom and 4 F", "formula": "Hf₃₁F₁₂₄", "other_starts_relaxed_by_dft_lie_higher_by_eV": [0.05, 0.13, 0.31], "bonded_neighbours_Å": {"F136": "Hf30 1.91", "F115": "Hf24 1.88", "Hf21": "F126 1.88, F138 1.89, F108 2.01, F109 2.11, F125 2.13, F112 2.14", "Hf24": "F115 1.88, F140 1.89, F141 2.03, F116 2.07, F121 2.11, F130 2.13", "Hf29": "F143 1.86, F129 2.03, F123 2.05, F128 2.06, F127 2.06, F137 2.08", "Hf22": "F52 2.02, F50 2.03, F112 2.04, F53 2.04, F45 2.08, F118 2.08, F111 2.09", "F126": "Hf21 1.88", "Hf25": "F139 1.88, F131 1.91, F122 2.13, F141 2.14, F117 2.15, F114 2.16, F108 2.20"}, "gap_eV": {"r²SCAN+rVV10": 5.8, "HSE06-D3(BJ)": 7.39}, "dipole_e_Å": -0.1, "positions_Å": "Hf21 -1.84 -3.47 17.81; Hf22 -2.16 -6.42 15.01; Hf24 2.93 2.53 17.92; Hf25 -0.41 0.39 17.89; Hf29 2.57 10.26 16.90; F115 2.97 4.06 19.01; F126 -1.27 -4.56 19.22; F136 2.88 6.15 16.21"}, {"state": "HfF₂(dmae)₂", "formula": "HfC₈H₂₀N₂O₂F₂", "other_starts_relaxed_by_dft_lie_higher_by_eV": [0.02], "bonded_neighbours_Å": {"Hf1": "F2 1.93, F3 1.95, O20 1.98, O4 1.99, N7 2.49, N23 2.49"}, "bader_charges_e": {"Hf1": 2.71, "F2": -0.74, "F3": -0.75, "O4": -1.23, "N7": -1.09, "O20": -1.22, "N23": -1.08}, "homo_lumo_gap_eV": {"r²SCAN+rVV10": 5.85, "HSE06-D3(BJ)": 6.37}, "positions_Å": "Hf1 9.85 7.95 8.94; F2 10.82 6.29 9.13; F3 9.29 8.35 10.77; O4 10.82 9.01 7.56; C5 12.13 9.49 7.63; C6 12.85 8.85 8.81; N7 11.94 8.83 9.96; C8 12.45 7.96 11.03; C9 11.72 10.17 10.50; H10 12.68 9.26 6.70; H11 12.13 10.59 7.72; H12 13.79 9.37 9.05; H13 13.08 7.81 8.57; H14 13.40 8.35 11.43; H15 12.60 6.96 10.63; H16 11.71 7.91 11.83; H17 11.00 10.11 11.31; H18 12.65 10.61 10.87; H19 11.32 10.82 9.72; O20 8.38 7.11 7.91; C21 7.36 7.76 7.21; C22 7.65 9.26 7.17; N23 8.12 9.69 8.50; C24 8.62 11.07 8.43; C25 7.04 9.62 9.49; H26 7.29 7.38 6.18; H27 6.39 7.56 7.69; H28 6.76 9.84 6.86; H29 8.46 9.45 6.47; H30 7.82 11.76 8.12; H31 9.44 11.12 7.71; H32 8.98 11.38 9.41; H33 7.41 9.96 10.45; H34 6.19 10.23 9.18; H35 6.71 8.58 9.61"}, {"state": "HfF₄", "formula": "HfF₄", "bonded_neighbours_Å": {"Hf1": "F5 1.89, F2 1.89, F4 1.89, F3 1.89"}, "bader_charges_e": {"Hf1": 2.78, "F5": -0.69}}]}, "run_times": ["r²SCAN+rVV10 relaxation in our DFT code, with the learned potential PET-MAD choosing the steps, 18 runs (155 to 190 atoms): 59 to 569 s each on 16 vCPUs (AMD EPYC, AMD EPYC 9755, Intel Xeon).", "r²SCAN+rVV10 single point in our DFT code, with a search for lower electronic states, 18 runs (155 to 190 atoms): 144 to 1,111 s each on 16 vCPUs (AMD EPYC, AMD EPYC 9755, Intel Xeon, Intel Xeon 6975P-C).", "search for low forms with the learned potential PET-MAD and D3(BJ), 5 runs (155 to 190 atoms): 2,435 to 6,220 s each on 16 vCPUs (AMD EPYC, Intel Xeon).", "search for low forms with the learned potential PET-MAD and D3(BJ), 3 runs (155 to 160 atoms): 2,916 to 3,122 s each on 32 vCPUs (AMD EPYC).", "rev-vdW-DF2 single point in our DFT code, with a search for lower electronic states, 5 runs (155 to 190 atoms): 68 to 251 s each on 16 vCPUs (AMD EPYC, AMD EPYC 9755, Intel Xeon).", "RPBE single point in our DFT code, with a search for lower electronic states, 5 runs (155 to 190 atoms): 55 to 199 s each on 16 vCPUs (AMD EPYC, AMD EPYC 9755).", "HSE06-D3(BJ) single point in our DFT code, with a search for lower electronic states, 2 runs (155 to 160 atoms): 26 to 29 s each on one H200.", "ωB97M-V single point in our DFT code, with a search for lower electronic states, 2 runs (155 to 160 atoms): 72 to 75 s each on one H200.", "HSE06-D3(BJ) single point in our DFT code, with a search for lower electronic states, 3 runs (155 to 190 atoms): 26 to 30 s each on one H100.", "ωB97M-V single point in our DFT code, with a search for lower electronic states, 3 runs (155 to 190 atoms): 77 to 91 s each on one H100.", "search for a molecule's low forms with the learned potential OrbMol-v2, 4 runs (2 to 35 atoms): 16 to 88 s each on 8 vCPUs (AMD EPYC, Intel Xeon).", "r²SCAN+rVV10 relaxation of a molecule in our DFT code, with the learned potential OrbMol-v2 choosing the steps, 5 runs (2 to 35 atoms): 12 to 207 s each on 16 vCPUs (AMD EPYC, Intel Xeon).", "r²SCAN+rVV10 single point of a molecule in our DFT code, with a search for lower electronic states, 3 runs (2 to 17 atoms): 32 to 57 s each on 8 vCPUs (AMD EPYC).", "rev-vdW-DF2 single point of a molecule in our DFT code, with a search for lower electronic states, 3 runs (2 to 17 atoms): 18 to 31 s each on 8 vCPUs (AMD EPYC).", "RPBE single point of a molecule in our DFT code, with a search for lower electronic states, 3 runs (2 to 17 atoms): 9 to 18 s each on 8 vCPUs (AMD EPYC).", "HSE06-D3(BJ) single point of a molecule in our DFT code, with a search for lower electronic states, 2 runs (5 to 17 atoms): 11 to 17 s each on one H200.", "ωB97M-V single point of a molecule in our DFT code, with a search for lower electronic states (17 atoms): 19 s on one H200.", "HSE06-D3(BJ) single point of a molecule in our DFT code, with a search for lower electronic states (2 atoms): 19 s on 8 vCPUs (AMD EPYC).", "ωB97M-V single point of a molecule in our DFT code, with a search for lower electronic states (2 atoms): 66 s on 8 vCPUs (AMD EPYC).", "r²SCAN+rVV10 single point of a molecule in our DFT code, with a search for lower electronic states, 2 runs (35 atoms): 72 to 199 s each on 16 vCPUs (AMD EPYC, Intel Xeon).", "rev-vdW-DF2 single point of a molecule in our DFT code, with a search for lower electronic states (35 atoms): 52 s on 16 vCPUs (AMD EPYC).", "RPBE single point of a molecule in our DFT code, with a search for lower electronic states (35 atoms): 36 s on 16 vCPUs (Intel Xeon).", "HSE06-D3(BJ) single point of a molecule in our DFT code, with a search for lower electronic states (35 atoms): 217 s on 16 vCPUs (Intel Xeon).", "ωB97M-V single point of a molecule in our DFT code, with a search for lower electronic states (35 atoms): 1,168 s on 16 vCPUs (Intel Xeon).", "ωB97M-V single point of a molecule in our DFT code, with a search for lower electronic states (5 atoms): 17 s on one H100.", "r²SCAN+rVV10 single point of the bulk crystal in our DFT code, with a search for lower electronic states (30 atoms): 32 s on 16 vCPUs (AMD EPYC).", "rev-vdW-DF2 single point of the bulk crystal in our DFT code, with a search for lower electronic states (30 atoms): 13 s on 16 vCPUs (AMD EPYC).", "RPBE single point of the bulk crystal in our DFT code, with a search for lower electronic states (30 atoms): 12 s on 16 vCPUs (AMD EPYC).", "HSE06-D3(BJ) single point of the bulk crystal in our DFT code, with a search for lower electronic states (30 atoms): 26 s on one H200.", "ωB97M-V single point of the bulk crystal in our DFT code, with a search for lower electronic states (30 atoms): 43 s on one H200."]}